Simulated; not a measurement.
{"step": "MoOCl4* + B* → MoOCl3* + BCl*", "face": "Mo(110)", "about": "Part of a network of reactions for the thermal atomic layer deposition of Mo on itself. The slab was cut from the crystal at rev-vdW-DF2's lattice (a = 3.149 Å), and is 6.7 Å thick, with its lowest 50% of atoms held. In rev-vdW-DF2's tests of this slab with Cl, CO and an adatom, a finer k-mesh than the energies' moved an energy of adsorption by up to 0.03 eV (1.5%), a wider cell (where the site was the same) by 0.02 eV (0.8%), and more held layers by 0.02 eV (0.9%), where the percentages are of those energies' mean size. ", "method": "Plane-wave PAW DFT in our DFT code. rev-vdW-DF2 made the structures and vibrations, from starts that learned potentials proposed, and r²SCAN+rVV10, optB88-vdW and RPBE are single points on those structures. optB88-vdW is close kin to rev-vdW-DF2, so their agreement shows little, and RPBE has no dispersion, so it binds large fragments too weakly. A star marks what is adsorbed. Each fragment is alone in its cell on a clean face, where a film that grows is crowded and rough. Energies are electronic, with no zero-point energy unless they say so. The slab is Mo64, with its lowest 32 atoms held, in a cell of 1.12 nm² by 25 Å, with a dipole correction. Its k-mesh is 2×2 shifted for structures and 3×3 for energies, which are extrapolated from a Gaussian smearing of 0.2 eV. Each energy had a search for lower electronic states. rev-vdW-DF2's also tested for a magnet, and the other methods have spin only where it found one. Wavenumbers are with the slab held still, so by the reduced mass the stretch of a bond to one of its atoms is too low, by up to about half where that atom is much the lighter. Reactants and products are each at their lowest found, and apart, from runs that aren't among those timed here. For a metal complex that any cycle doses, a whole silane, H2, O2, O3 and N2O, that is only among the forms in which it lands from the gas. Atoms count as bonded within 1.22 times the sum of their covalent radii plus 0.1 Å, and hollows of different stacking aren't told apart.", "search": "The learned potential PET-MAD began 18 scans and 40 guesses with the bonds half made, and refined the lowest, which it also tried at 24 other places. Another learned potential climbed from 32 copies of the lowest tops. A second search began from a low pose of MoOCl4* that DFT had relaxed. DFT tried 1 of the lowest paths, and a lower one may exist. Moves between sites and conformers are taken to be faster than the step. One calculator jumped between all these structures, which is the likely cause of any warning on its trajectory's energy.", "known_errors": ["Against 15 barriers of small molecules on Ru, Rh, Ir and NiAl, derived from measurements (three are those of functionals that match molecular beams, one of them RPBE), the mean absolute error was 0.41 eV (46% of the mean size) in rev-vdW-DF2, 0.50 (55%) in r²SCAN+rVV10, 0.35 (39%) in optB88-vdW and 0.16 (18%) in RPBE. On average rev-vdW-DF2 put the 7 from the gas 0.56 eV (77%) too low, the 5 splittings on the surface 0.29 eV (31%) too low and the 3 recombinations 0.28 eV (22%) too high. In rev-vdW-DF2, 29 differences between them of over 0.2 eV (0.87 on average) were 58% off, and 86% had the right sign. So rev-vdW-DF2 missed our pass mark (0.2 eV and 25%, with differences under 50% off and 85% right in sign). RPBE met it. Trends between faces are barely tested. No measured case had a halogen, a precursor or a large ligand, or was on Mo or a silicide.", "In all 26 whole reactions that were checked against tabulated enthalpies (of metal halides, carbonyls and RuO₄), all four methods put the way from the gaseous precursor to the film too far uphill, by a mean 1.6 to 1.9 eV a molecule (47% to 57% of the mean size). Their spread doesn't show this error, and how it's shared among the steps is unknown.", "A random 162 steps were searched again on PET-MAD alone, about three times as hard and from another seed. In rev-vdW-DF2 its top was over 0.1 eV lower (about 14% of a typical barrier) in 24, and that much higher in 11. Only 10 of the lower ones were converged saddles that lead to the products, and those were at most 0.5 eV lower.", "As a test of the program alone, VASP made r²SCAN+rVV10 single points on the same structures for 1099 steps of smaller fragments without spin. Its barriers differed from our DFT code's by a mean 0.004 eV (0.6% of their mean size), and by at most 0.03."], "outcome": "The top is a saddle that was converged on DFT's forces, with a negative curvature along its mode. DFT relaxations from its two sides gave the structures before and after it. Those could stop at 0.05 eV/Å, so either may be a shelf and no true minimum.", "top_above_the_reactants_eV": {"rev-vdW-DF2": 0.74, "r²SCAN+rVV10": 0.92, "optB88-vdW": 0.72, "RPBE": 0.68, "range": "0.24 eV, 31% of their mean size (0.20 eV without RPBE)"}, "reaction_energy_eV": {"rev-vdW-DF2": -0.35, "r²SCAN+rVV10": -0.24, "optB88-vdW": -0.38, "RPBE": -0.45, "range": "0.21 eV, 59% of their mean size (0.14 eV without RPBE)", "signs": "agree"}, "rates": {"about": "By transition-state theory, at kT/h over the highest in free energy of the top and the two sides, with no tunnelling, diffusion or count of equivalent paths. Where two fragments meet, a constant is per site, and is to be multiplied by both coverages. The adsorbate's atoms vibrate harmonically on a rigid slab, with imaginary modes and those under 50 cm⁻¹ raised to that, which understates the entropy of what is loosely bound.", "°C": [200, 300, 400], "forward": {"rev-vdW-DF2_zero_point_change_to_the_top_eV": -0.02, "rev-vdW-DF2_prefactor_over_the_top_at_300_°C_per_s": "5.4e+12", "log10_rate_constant_per_s": {"rev-vdW-DF2": [5.1, 6.5, 7.4], "r²SCAN+rVV10": [3.2, 4.9, 6.1], "optB88-vdW": [5.3, 6.6, 7.6], "RPBE": [5.7, 7.0, 7.9], "range": [2.5, 2.1, 1.8], "range_without_RPBE": [2.1, 1.7, 1.5]}}, "backward": {"rev-vdW-DF2_zero_point_change_to_the_top_eV": -0.01, "rev-vdW-DF2_prefactor_over_the_top_at_300_°C_per_s": "1.8e+12", "log10_rate_constant_per_s": {"rev-vdW-DF2": [0.8, 2.8, 4.2], "r²SCAN+rVV10": [0.0, 2.2, 3.7], "optB88-vdW": [0.7, 2.7, 4.2], "RPBE": [0.3, 2.4, 3.9], "range": [0.8, 0.6, 0.5], "range_without_RPBE": [0.8, 0.6, 0.5]}}}, "in_rev-vdW-DF2": {"apart": {"MoOCl4*": "Mo to 4 Mo; Cl to 3 Mo (×2); Cl to 2 Mo; O to 3 Mo", "B*": "B to 4 Mo", "MoOCl3*": "Mo to 4 Mo; Cl to 3 Mo; Cl to 2 Mo (×2); O to 3 Mo", "BCl*": "B to 4 Mo"}, "along_the_path": {"before": {"eV_against_the_top_on_the_structures_mesh": -0.56, "parting_Mo1–Cl4_Å": 2.4, "forming_Cl4–B7_Å": 3.11, "bonded": "Mo to 4 Mo; Cl to 2 Mo (×2); Cl to 1 Mo; O to 3 Mo; B to 4 Mo"}, "top": {"eV_against_the_top_on_the_structures_mesh": 0.0, "parting_Mo1–Cl4_Å": 2.77, "forming_Cl4–B7_Å": 2.19, "bonded": "Mo to 4 Mo; Cl to 2 Mo (×2); Cl to 1 Mo; O to 3 Mo; B to 4 Mo"}, "after": {"eV_against_the_top_on_the_structures_mesh": -0.63, "parting_Mo1–Cl4_Å": 3.91, "forming_Cl4–B7_Å": 1.84, "bonded": "Mo to 4 Mo; Cl to 2 Mo (×3); O to 3 Mo; B to 4 Mo"}}, "at_the_top": {"bonds_to_the_slab_Å": {"Mo1–Mo(s)": [2.53, 2.7, 2.89, 2.99], "Cl2–Mo(s)": [2.5, 2.66], "Cl3–Mo(s)": [2.51, 2.65], "Cl4–Mo(s)": [2.54], "O6–Mo(s)": [2.06, 2.14, 2.17], "B7–Mo(s)": [2.14, 2.15, 2.35, 2.57]}, "own_bonds_Å": {"Mo1–Cl2": 2.61, "Mo1–Cl3": 2.62, "Mo1–Cl4": 2.77, "Mo1–Cl5": 2.35, "Mo1–O6": 2.1, "Cl4–B7": 2.19}, "bader_charge_e": -2.57, "bader_charges_e": {"Mo1": 1.08, "Cl2": -0.56, "Cl3": -0.54, "Cl4": -0.5, "Cl5": -0.53, "O6": -1.09, "B7": -0.43}, "work_function_eV": {"clean": 4.84, "with_it": 5.58}, "d_band_centre_of_the_bonded_atoms_when_clean_eV": -0.21, "largest_move_of_a_slab_atom_Å": 0.19, "wavenumbers_cm-1": "216i 54 64 78 90 100 124 130 154 169 185 199 232 242 248 348 359 405 459 467 496", "structure_Å": "Mo1 0.00 0.00 2.02; Cl2 2.21 1.37 2.25; Cl3 -2.25 -1.33 2.20; Cl4 -1.78 2.03 2.67; Cl5 0.23 -0.44 4.32; O6 0.53 -1.93 1.37; B7 -3.35 2.68 1.29; Mo(s) 1.96 -1.16 0.09; Mo(s) 1.04 1.53 0.05; Mo(s) -0.87 -1.14 -0.06; Mo(s) -1.64 1.51 0.18; Mo(s) 3.75 1.39 0.09; Mo(s) -3.54 -1.08 0.06; Mo(s) 0.18 -3.65 0.10; Mo(s) -5.22 4.00 0.12; Mo(s) -4.45 1.38 -0.01; Mo(s) -2.52 4.18 -0.03"}}, "run_times": ["a search for a fragment's poses with the learned potential PET-MAD (70 atoms): 375 s on 16 vCPUs (AMD EPYC).", "a search for a step's saddles with the learned potential PET-MAD, 2 runs (71 atoms): 1,171 to 1,433 s each on 16 vCPUs (AMD EPYC).", "rev-vdW-DF2 search for a saddle and its ends in our DFT code, with the learned potential PET-MAD choosing the steps, 3 runs (71 atoms): 604 to 745 s each on 16 vCPUs (AMD EPYC).", "rev-vdW-DF2 relaxation of a slab in our DFT code (64 atoms): 29 s on 16 vCPUs (AMD EPYC).", "rev-vdW-DF2 single point on a slab in our DFT code, with a search for lower electronic states, 3 runs (64 to 71 atoms): 20 to 397 s each on 16 vCPUs (AMD EPYC).", "r²SCAN+rVV10 single point on a slab in our DFT code, with a search for lower electronic states, 2 runs (64 to 71 atoms): 166 to 237 s each on 16 vCPUs (AMD EPYC).", "optB88-vdW single point on a slab in our DFT code, with a search for lower electronic states, 2 runs (64 to 71 atoms): 41 to 91 s each on 16 vCPUs (AMD EPYC).", "RPBE single point on a slab in our DFT code, with a search for lower electronic states, 2 runs (64 to 71 atoms): 45 to 57 s each on 16 vCPUs (AMD EPYC).", "searches for saddles and their ends with a learned potential, and not DFT (71 atoms): 28 s on one shared H100.", "rev-vdW-DF2 force constants of an adsorbate by finite differences in our DFT code, 2 runs (71 atoms): 417 to 545 s each on 16 vCPUs (AMD EPYC)."]}